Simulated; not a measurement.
{"property": "migration barrier of a dopant or an impurity", "host": "SiO2", "host_structure": "α-quartz", "guest": "H", "defect": "interstitial H", "charge": 1, "unpaired_electrons": 0, "choice_of_charge": "A rough first look in r²SCAN tried the charges +1 and −1. This one was taken as the lowest of those over part of the gap. It needn't be the stable one at a given Fermi level.", "definition": "The highest point of the lowest path that was found on which the guest can travel without end in at least one direction, counted from the defect's lowest form (a form is a relaxed local minimum), at a fixed charge and spin. As for diffusion in equilibrium, the path needn't pass through that form, though a guest that starts there has to get out of it first. The guest may take a host atom's site while that atom stays beside it (within 3.3 Å for the lowest form, unless the path has a lower one, and about 4.7 Å on the way, or 0.3 Å more in the larger cell). It leaves out the energy to form the defect, and any trapping at others.", "method": "Plane-wave PAW DFT in our DFT code, on the host's r²SCAN lattice, with the supercell fixed and all atoms free. Forms were relaxed from many starts and joined by climbing-image elastic bands, in r²SCAN at 420 eV, in 72 sites with one mean-value k-point. The search then went on from its low forms and hops in 243 sites with the Γ point. In all it took 70 relaxations and 41 bands in r²SCAN. r²SCAN's barrier is from single points on the deciding structures, at 520 eV with one mean-value k-point. HSE06's adds to each of those the change from r²SCAN to HSE06 in the 72-site cell, where both relaxed the forms and the bands. HSE06 had no search of its own. The barrier has no spin polarisation. Single points at 420 eV, with the searches' k-points, then tested the lowest form and the highest saddle against r²SCAN's triplet and, if that lay under 2.5 eV above, against a start with opposite spins. Warnings about magnetism can come from those. A charged cell has a uniform background, and no correction, which would nearly cancel in a barrier. There is no zero-point, thermal, spin–orbit or added dispersion term.", "known_errors": "Against measured barriers of interstitials, r²SCAN missed 13 in covalent semiconductors, mostly silicon, by 0.11 eV on average (at worst 0.75 too low); 5 of H, Li and He in TiO₂, SnO₂ and In₂O₃ by 0.42 eV on average (at worst 1.15 too low); and 10 loosely measured ones, most in nitrides, by 0.43 eV on average (at worst 1.15 too low). HSE06 did about as well. None was of a halogen or in HfO₂, ZrO₂ or Al₂O₃, and a measured barrier can include trapping or be along a harder direction. The search can miss a lower form or path. A second one, with other random starts and twice the effort, moved 3 of 97 barriers by over 0.1 eV. VASP, on the same structures, came within 0.02 eV of 18 r²SCAN barriers of closed-shell defects in hosts with a gap, on average, and 0.11 at worst.", "migration_barrier_eV": {"r2SCAN": 0.31, "HSE06": 0.31}, "r2SCAN_barrier_is_for_travel": "along [0 0 1]", "directions": {"about": "These are r²SCAN's as relaxed, and those by extent count from form A. Directions and planes are in the conventional cell, and stand for their equivalents, which together may span more dimensions than one path does. All but the lowest had a lighter search, and so are upper bounds.", "r2SCAN_barriers_by_extent_of_travel_eV": {"along [0 0 1]": 0.31, "in all three dimensions": 0.66}}, "path": {"about": "Structures and energies here are r²SCAN's as relaxed, before the final single points, and energies count from form A. A letter stands for all of a form's copies by symmetry, and a hop may be taken either way. Up to five of the lowest forms are listed, with those on the path. Other atoms than those named may lie well off their sites.", "forms": {"A": {"r2SCAN_energy_eV": 0.0, "is": "H between the sites. Nearest to the guest are 1 O at 0.99 Å."}}, "hops": [{"hop": 1, "between": ["A", "A"], "largest_moves": "H by 2.0 Å", "r2SCAN_energies_along_it_eV": [0.0, 0.07, 0.12, 0.31, 0.16, 0.11, 0.04, 0.0], "is_the_highest": true}], "a_sequence_of_hops_that_repeats": [1], "at_the_highest_saddle": "Nearest to the guest are 2 O at 1.24 Å."}, "r2SCAN_as_relaxed_by_sites_in_the_supercell_eV": {"72": 0.24, "243": 0.31, "72, for the larger cell's form and saddle": 0.24}, "structures": {"about": "The cells are the host's r²SCAN ones. The atoms are those within 4.5 Å of the guest, in Å from it, as r²SCAN relaxed them. The saddle needn't lie beside the lowest form.", "space_group": "P3_221 (154)", "conventional_cell_ang": [[4.921, 0.0, 0.0], [-2.46, 4.262, 0.0], [0.0, 0.0, 5.416]], "supercell_ang": [[-7.381, 12.785, 0.0], [-7.381, -12.785, 0.0], [0.0, 8.523, 16.249]], "lowest_form": ["H 0.00 0.00 0.00", "O -0.02 -0.99 -0.08", "O 0.03 1.96 0.19", "Si -1.49 -1.51 -0.88", "Si 1.11 -1.78 1.02", "O -1.94 -0.14 -1.53", "O 1.20 -0.69 2.17", "O -1.92 1.01 1.56", "O 1.18 1.59 -2.10", "Si -1.38 2.38 0.91", "Si 1.06 2.65 -0.90", "O -2.41 -2.04 0.31", "O 2.43 -2.03 0.19", "O 3.04 -0.15 -1.54", "O -1.14 -2.63 -1.94", "O 0.41 -3.13 1.48", "Si 2.13 0.45 -2.74", "Si 2.16 0.48 2.80", "O 3.05 1.05 1.58", "O 1.19 -0.71 -3.34", "O -2.38 2.91 -0.24", "O 2.47 2.92 -0.19", "O 1.19 1.61 3.41", "Si 3.54 -1.54 -0.91", "Si -2.88 0.48 -2.73", "Si -2.85 0.43 2.76", "O -1.20 3.51 2.04", "O 0.47 4.04 -1.45", "O -1.89 -0.17 3.91", "Si -3.89 -1.82 0.96", "Si 3.54 2.44 0.93", "O -3.80 -0.71 2.13", "O -1.90 1.08 -3.86"], "highest_saddle": ["H 0.00 0.00 0.00", "O -0.43 1.01 -0.57", "O 0.52 -0.93 0.64", "Si 1.58 -0.24 1.77", "Si -1.95 1.50 0.03", "Si 0.52 -2.47 -0.09", "Si 0.54 1.70 -1.79", "O -2.47 0.15 0.71", "O -0.49 -2.25 -1.30", "O 0.63 0.86 2.44", "O 2.73 0.35 0.85", "O 1.96 1.95 -1.11", "O 0.58 0.62 -2.96", "O -1.75 2.66 1.11", "O 2.01 -2.78 -0.59", "Si 3.11 1.68 0.01", "O -2.86 1.98 -1.20", "O -2.49 -1.10 -2.49", "Si -1.99 -2.49 -1.86", "O 0.09 -3.57 0.98", "O 2.52 -1.06 -2.51", "O 2.17 -1.25 2.84", "O -0.13 3.06 -2.31", "Si -3.46 -0.45 1.86", "Si 1.54 -0.49 -3.67", "O -2.54 -1.05 3.04", "O -2.92 -2.92 -0.61", "Si 0.51 1.91 3.68", "Si 3.03 -2.42 -1.81", "Si -0.91 3.86 1.81", "O 3.12 2.92 1.02", "O -0.02 3.29 3.04"]}, "warnings_in_any_run_including_those_set_aside": {"cutoff_below_recommended": "The cutoff of 420 eV is below the recommended 500 eV.", "neb_end_point": "The last end point is at least 0.106 eV higher than another geometry on the same side of the energy maximum, so the barrier from this end point is underestimated.", "lost_moment": "An atom or the cell lost its initial magnetic moment."}, "run_times": ["a first look at one charge, with several r²SCAN relaxations side by side, in our DFT code (73 atoms): 90 s on 16 vCPUs (AMD EPYC).", "a stretch of the search, which is many r²SCAN relaxations and elastic bands, in our DFT code, 2 runs (73 to 244 atoms): 1,447 to 1,498 s each on 16 vCPUs (AMD EPYC).", "r²SCAN single point, in our DFT code, 2 runs (73 atoms): 9 to 11 s each on 16 vCPUs (AMD EPYC).", "r²SCAN single point, at the higher cutoff and on the finer mesh, in our DFT code, 2 runs (244 atoms): 36 to 39 s each on 16 vCPUs (AMD EPYC).", "relaxations in r²SCAN and then in HSE06, in our DFT code (73 atoms): 43 s on 16 vCPUs (AMD EPYC).", "elastic bands in r²SCAN and then in HSE06, with their ends' relaxations, in our DFT code (73 atoms): 231 s on 16 vCPUs (AMD EPYC).", "HSE06 single point, in our DFT code (73 atoms): 32 s on 16 vCPUs (AMD EPYC).", "r²SCAN single points that test a closed shell against spin-polarised states, in our DFT code, 3 runs (73 to 244 atoms): 32 to 121 s each on 16 vCPUs (AMD EPYC)."]}